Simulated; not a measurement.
{"formula": "AlPO4", "space_group": "P6_3mc", "property": "elastic stiffness", "method": {"name": "r²SCAN, from the stresses under small strains with the atoms relaxed, at 0 K", "program": "dft", "known_error": "In our tests of r²SCAN on semiconductors and insulators without moments, the bulk modulus was typically 6% from the measured one (167 crystals), and the shear modulus 4%, mostly too high (57)."}, "notes": ["The remaining notes are on the crystal's structure and ground state.", "The gap in r²SCAN is typically 20 to 30% too narrow, by our tests."], "caution": "Some of these results are doubtful; see the notes after them.", "structure": {"cell": {"a": 5.299, "c": 8.641}, "sites": [["Al", "2b", "1/3", "2/3", 0], ["P", "2b", "1/3", "2/3", 0.3753], ["O", "2b", "1/3", "2/3", 0.1996], ["O", "6c", 0.4893, 0.5107, 0.4339]], "relaxed_in": "r²SCAN", "starting_structure": "a calculated one from the Materials Project"}, "values": {"bulk_modulus_GPa": null, "shear_modulus_GPa": null, "young_modulus_GPa": null, "poisson_ratio": null, "elastically_stable": null, "elastic_constants_GPa": null, "density_g_per_cm3": 1.93}, "measured": ["Measured on AlPO4 (berlinite, P3121): density 2.57 g/cm³.", "Measured on AlPO4 (phase not stated): density 2.56 g/cm³ (specific gravity).", "Measured on AlPO4 (phase not stated): density 2.618 g/cm³ (single crystal)."], "ground_state": {"method": "r²SCAN", "program": "dft", "energy_above_hull_meV_per_atom": 25, "magnetic_order": "none"}, "notes_on_the_results": {"notes": ["A strain of about 1% moves atoms by up to 0.37 Å, too far for the stresses to be taken as linear in it, so there are no reliable elastic constants. The crystal is very soft along that motion, or unstable. Atoms of the site O2, counting that element's sites in the structure's order, move furthest, one of them roughly along [1−11], under the strain ε₁ = −0.3%, ε₂ = −0.8%, ε₄ = −0.8%, ε₅ = +1.3%, ε₆ = −0.9% (x along a and y in the plane of a and b).", "A linear fit to the stresses all the same gives, in GPa, C₁₁ = 103, C₁₂ = −13.9, C₁₃ = 46.5, C₃₃ = 210, C₄₄ = 34.6 (atoms relaxed under strains of about 1%, x along a and y in the plane of a and b). Hill's mean of those gives a bulk modulus of 54.1 GPa and a shear modulus of 45.0 GPa. These numbers may be far off, and don't count as results.", "The remaining notes are on the crystal's structure and ground state.", "The crystal lies 25 meV per atom above another structure of this formula, a measured one (COD 9010367) in space group P3_121."]}, "run_times": {"this_property": ["r²SCAN relaxation in a fixed cell for the elastic constants, 2 runs (12 atoms, 144 k-points, 5 steps): 28 to 30 s each on 4 vCPUs (AMD EPYC).", "r²SCAN relaxation in a fixed cell for the elastic constants, 2 runs (12 atoms, 144 k-points): 14 s (5 steps) and 29 s (12 steps) on 16 vCPUs (AMD EPYC).", "Together these used 15 vCPU-minutes."]}}